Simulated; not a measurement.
{"formula": "CoO", "space_group": "R-3m", "property": "an insulator's onset of absorption, refractive index and limiting solar efficiency", "method": {"name": "an absorption spectrum, starting from the crystal as relaxed in r²SCAN+U (U = 2.3 eV on Co)", "program": "Our DFT code; VASP 6.6.1", "settings": {"gap": "G0W0", "wavelength": 589, "thickness": 500}, "run_in": "r²SCAN+U", "by_quantity": ["optical gap: r²SCAN+U with independent particles and G₀W₀'s gap, where absorption reaches 1 per μm; by direct transitions alone, 0.55 eV above the indirect gap", "band gap: G₀W₀ from r²SCAN; by VASP", "birefringence: r²SCAN+U with independent particles and G₀W₀'s gap, at 589 nm; in size", "birefringence: r²SCAN+U with independent particles and G₀W₀'s gap, at long wavelengths; in size", "electronic permittivity: r²SCAN+U with independent particles and G₀W₀'s gap", "refractive index: r²SCAN+U with independent particles and G₀W₀'s gap, at 589 nm", "refractive index: r²SCAN+U with independent particles and G₀W₀'s gap, at long wavelengths"], "in_general": "Direct transitions are summed as independent particles, usually on r²SCAN's bands, and all are moved by one shift, to the chosen method's least direct gap. Excitons, local fields, phonons and spin–orbit coupling are left out. Abbe numbers are typically a quarter too high, and absorption near the edge is often only half the measured. Our DFT code gives the shifted dielectric function and the gap's transitions, from few k-points, since it interpolates by k·p theory. Our own scripts work out the absorption, indices, Kane energy and a film's limiting efficiency under NREL's ASTM G173 spectrum.", "caveats": ["A shift to G₀W₀'s gap, with no excitons to draw the absorption back down, tends to make the index and its dispersion too low, most where the gap is wide."]}, "notes": ["In a magnet one shift for all transitions is crude, and those within an ion's own shell, which colour many such crystals, are missing.", "A shift to G₀W₀'s gap, with no excitons to draw the absorption back down, tends to make the index and its dispersion too low, most where the gap is wide. Our tests of the index and the Abbe number were with HSE06's gap."], "values": {"photon_energy_at_which_absorption_reaches_1_per_μm_in_eV": "2.72 (by direct transitions alone, 0.55 eV above the indirect gap)", "height_of_the_onset_of_absorption_above_the_band_gap_in_eV": 0.55, "Kane_energy_of_the_transition_across_the_least_direct_gap_in_eV": 0.81, "spread_of_the_onset_of_absorption_between_polarisations_in_eV": 0.62, "absorption_coefficient_at_589_nm_in_per_μm": 0, "limiting_solar_efficiency_of_a_film_500_nm_thick_in_%": 6.5, "refractive_index_at_589_nm": 2.47, "refractive_index_at_589_nm_if_that_lies_below_the_direct_gap": 2.47, "long-wave_refractive_index_by_independent_particles": 2.32, "electronic_permittivity_by_independent_particles": 5.4, "birefringence_at_589_nm": 0.055, "birefringence_at_589_nm_if_that_lies_below_the_direct_gap": 0.055, "long-wave_birefringence_by_independent_particles": 0.028, "Abbe_number": null, "band_gap_by_G₀W₀_to_which_the_spectrum_is_moved_in_eV": "2.17 (by VASP)"}, "structure": {"cell": {"a": 3.025, "c": 7.321}, "sites": [["Co", "3a", 0, 0, 0], ["O", "3b", 0, 0, 0.5]], "relaxed_in": "r²SCAN+U (U = 2.3 eV on Co)", "starting_structure": "a measured one from the Crystallography Open Database"}, "notes_on_the_results": {"notes": ["Optical spectrum by independent particles, in our DFT code with r²SCAN+U, without excitons, local fields, phonons or spin–orbit coupling. Every transition is moved down by 0.43 eV, which makes the least direct gap the same as in VASP's G₀W₀ from r²SCAN, 2.70 eV. The band gap in VASP's G₀W₀ from r²SCAN is 2.17 eV, and without phonons nothing is absorbed between the two.", "The transition across r²SCAN+U's least direct gap is weak: its Kane energy 2|p|²/m is 0.81 eV, as a mean over polarisations (1.2 across c and 0.00 along c). That is summed over the 2 transitions within about 0.03 eV of the lowest. The first one at that point whose mean Kane energy is 1 eV or more lies 1.55 eV higher.", "Averaged over polarisations, absorption reaches 1 per μm (10⁴ cm⁻¹) at 2.72 eV, which is 0.55 eV above the band gap of 2.17 eV, and 10 per μm at 3.73 eV. At 589 nm (2.10 eV) there is none.", "Some polarisation reaches 1 per μm at 2.71 eV, and at 3.32 eV all of them do, a spread of 0.62 eV. By axis, it is first reached at 2.71 eV across c and 3.32 eV along c.", "Up to 10 eV, the mean ε₂ has peaks of 1.1 at 3.1 eV, 10 at 5.1 eV and 3.5 at 9.2 eV.", "With the ions held, the mean permittivity is 5.40 in the static limit, for a long-wave index of 2.32 and a birefringence of 0.028. At 589 nm the mean refractive index is 2.47 (2.49 across c and 2.43 along c), with a birefringence of 0.055. The mean index rises by 0.1595 from 656 to 486 nm, for an Abbe number of 9.2, which doesn't count, since the crystal absorbs at or near those wavelengths.", "Sunlight (AM1.5G) offers 11.1 mA/cm² above the band gap of 2.17 eV, of which a film 500 nm thick on a mirror, with no reflection at its front, absorbs 3.8 by direct transitions. With only the radiative loss of a perfect absorber with that gap, the film's efficiency would be 6.5%."]}, "run_times": {"this_calculation": ["Our DFT code, r²SCAN+U single point with band energies (4 atoms, 864 k-points, bands at 4 k-points, spin-polarised): 7 s on 4 vCPUs (Intel Xeon).", "Our DFT code, r²SCAN+U single point with independent-particle optics, 2 runs (4 atoms, 864 k-points, spin-polarised): 14 s (1 k-point for the optics, 17 empty bands) and 4.9 min (21 empty bands) on 4 vCPUs (Intel Xeon)."]}}